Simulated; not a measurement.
{"formula": "GdCoIn5", "space_group": "P4/mmm", "property": "altermagnetism and spin splitting", "method": {"name": "r²SCAN", "program": "dft", "known_error": "Its classing of a given order agreed with a second analysis for all 137 antiferromagnets in our tests, so it is as sure as the calculated order and structure."}, "notes": ["In the calculated order, spins are opposed in half of the Gd–Gd pairs at 4.56 Å and in all at 6.44 Å. The real crystal's pattern can be another.", "The remaining notes are on the crystal's structure and ground state.", "r²SCAN puts the magnetic metals Cr, Fe and Co too low in energy beside many of their compounds, so one that has been made can seem unstable, most of all where that element is among its competing phases.", "r²SCAN can choose the wrong magnetic order in a metal."], "structure": {"cell": {"a": 4.556, "c": 7.48}, "sites": [["Gd", "1a", 0, 0, 0], ["Co", "1b", 0, 0, 0.5], ["In", "1c", 0.5, 0.5, 0], ["In", "4i", 0, 0.5, 0.3084]], "relaxed_in": "r²SCAN", "starting_structure": "a calculated one from the Open Quantum Materials Database"}, "values": {"is_altermagnet": false, "largest_spin_moment_within_a_sphere_μB": 7.18}, "ground_state": {"method": "r²SCAN", "program": "dft", "energy_above_hull_meV_per_atom": 2, "magnetic_order": "antiferromagnetic"}, "notes_on_the_results": {"notes": ["It isn't an altermagnet, since a translation takes one spin's atoms to the other's, which makes the two spins' bands the same at every k-point. None of the orders that were searched is one."]}}